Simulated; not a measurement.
{"fragment": "MoI2", "formula": "MoI2", "covered_by": "O*, 7 in the cell, or 6.2 a nm²", "face": "Mo(110)", "about": "Part of a network of reactions for the thermal atomic layer deposition of Mo on itself. The slab was cut from the crystal at rev-vdW-DF2's lattice (a = 3.149 Å), and is 6.7 Å thick, with its lowest 50% of atoms held. In rev-vdW-DF2's tests of this slab with Cl, CO and an adatom, a finer k-mesh than the energies' moved an energy of adsorption by up to 0.03 eV (1.5%), a wider cell (where the site was the same) by 0.02 eV (0.8%), and more held layers by 0.02 eV (0.9%), where the percentages are of those energies' mean size. ", "method": "Plane-wave PAW DFT in our DFT code. rev-vdW-DF2 made the structures and vibrations, from starts that learned potentials proposed, and r²SCAN+rVV10, optB88-vdW and RPBE are single points on those structures. optB88-vdW is close kin to rev-vdW-DF2, so their agreement shows little. RPBE has no dispersion, so it binds large fragments too weakly, to the slab and to each other. A star marks what is adsorbed. Energies are electronic, with no zero-point energy unless they say so. PET-MAD ran with D3 dispersion. The slab is Mo64, with its lowest 32 atoms held, in a cell of 1.12 nm² by 22.5 Å, with a dipole correction. Its k-mesh is 2×2 shifted for structures and 3×3 for energies, which are extrapolated from a Gaussian smearing of 0.2 eV. Each energy had a search for lower electronic states. rev-vdW-DF2's also tested for a magnet, and the other methods have spin only where it found one. In a bond or a structure the slab's atoms are marked (s) and the layer's (l), and z is from the slab's highest atom under the layer alone. Atoms count as bonded within 1.22 times the sum of their covalent radii plus 0.1 Å, and hollows of different stacking aren't told apart. Wavenumbers are with the slab held still, so by the reduced mass the stretch of a bond to one of its atoms is too low, by up to about half where that atom is much the lighter. The layer is held still too, so the stretch of a heavy atom's bond to one of its light atoms can be several times too low. The layer's copies are spectators, and whatever the equation names is added to them. Every structure has that same count, which stay whole on the slab but are arranged anew, and its energy is taken against the layer alone, as its own search arranged it, which needn't be the lowest way. What is added can squeeze the spectators into the rest of a small cell, which can cost more than on a wide face at this coverage. Only a metal atom that is added, bare or in a complex, may bond to spectators, and not if one of its ligands is their like. Any other bond to one counts as another species, and so as another step. Whether such a layer would form, or last at a process's temperature, isn't tested here.", "the_layer_alone_in_rev-vdW-DF2": {"copies_by_their_bonds": {"O to 3 Mo": 7}}, "known_errors": ["Against 9 binding energies of H, O and small molecules on Ru, Rh and Ir, derived from measurements, the mean absolute error was 0.33 eV (29% of the mean size) in rev-vdW-DF2, 0.49 (43%) in r²SCAN+rVV10, 0.33 (29%) in optB88-vdW and 0.29 (25%) in RPBE. In rev-vdW-DF2, all of them were too strong. RPBE's error is mostly that of NH₃ and two alkanes, which it binds too weakly or not at all. In rev-vdW-DF2, 7 differences between them of over 0.2 eV (0.61 on average) were 25% off, and 100% had the right sign. So rev-vdW-DF2 missed our pass mark (0.2 eV and 25%, with differences under 50% off and 85% right in sign). Trends between faces are barely tested. No measured case had a halogen, a precursor or a large ligand, or was on Mo or a compound.", "In all 26 whole reactions that were checked against tabulated enthalpies (of metal halides, carbonyls and RuO₄), all four methods put the way from the gaseous precursor to the film too far uphill, by a mean 1.6 to 1.9 eV a molecule (47% to 57% of the mean size). Their spread doesn't show this error, and how it's shared among the steps is unknown.", "That check is of clean faces. Among spectators only two values were checked, water's binding among O on Ru and CO's barrier to burning among O on Rh (with 0.44 of a layer, against the measured 0.5), and the mean absolute error was 0.18 eV (20% of the mean size) in rev-vdW-DF2, 0.33 (37%) in r²SCAN+rVV10, 0.18 (21%) in optB88-vdW and 0.27 (30%) in RPBE. These are too few for a pass.", "A lower arrangement may exist. A fragment that is no step's reactant has seldom had such a start.", "Of 161 random states and tops on covered faces, a search twice as long from another seed found one lower by over 0.1 eV for 29 (18%), by 1.12 eV at most, and only a higher one for 25. It found one for 1 of the 2 that had none.", "In 14 random cases with no spin in the narrower cells, VASP's r²SCAN+rVV10 gave the saddles' heights over their two ends within 0.008 eV of this program's on average (1.0% of their mean size), and 0.04 eV at worst."], "search": "The learned potential PET-MAD relaxed 56 starts, and then 32 changes to the lowest. One more had DFT's state on the clean face, held while the spectators settled. Some were set aside, as it broke up (1 start). Another learned potential relaxed the lowest again. DFT relaxed 6 of the proposed structures.", "reaction": "Mo(solid) + 2 HI(g) → MoI2* + H2(g)", "its_energy_eV": {"covered": {"rev-vdW-DF2": -2.8, "r²SCAN+rVV10": -3.1, "optB88-vdW": -2.8, "RPBE": -1.63, "range": "1.47 eV, 57% of their mean size (0.30 eV without RPBE)", "signs": "agree"}, "clean": {"rev-vdW-DF2": -4.01, "r²SCAN+rVV10": -4.34, "optB88-vdW": -4.08, "RPBE": -2.97}}, "rise_from_the_clean_face_eV": {"rev-vdW-DF2": 1.2, "r²SCAN+rVV10": 1.24, "optB88-vdW": 1.28, "RPBE": 1.34, "range": "0.14 eV, 11% of their mean size (0.08 eV without RPBE)", "signs": "agree"}, "in_rev-vdW-DF2": {"bonded": "Mo to 4 Mo; I to 3 Mo (×2)", "bonded_on_the_clean_face": "Mo to 4 Mo; I to 3 Mo (×2)", "bonds_to_the_slab_Å": {"Mo1–Mo(s)": [2.46, 2.55, 2.61, 3.21], "I2–Mo(s)": [2.96, 2.97, 3.01], "I3–Mo(s)": [2.98, 2.99, 3.07]}, "own_bonds_Å": {"Mo1–I2": 2.79, "Mo1–I3": 2.8}, "bader_charge_e": -0.51, "bader_charges_e": {"Mo1": 0.19, "I2": -0.35, "I3": -0.34}, "work_function_eV": {"the_layer_alone": 5.21, "with_it": 4.61}, "wavenumbers_cm-1": "41 48 58 88 92 109 120 194 204", "to_the_nearest_spectators_Å": ["I3–O(l) 3.40", "I3–O(l) 3.56", "Mo1–O(l) 3.67"], "structure_Å": "Mo1 0.00 0.00 1.79; I2 2.70 0.25 2.43; I3 -2.70 0.31 2.44; Mo(s) -0.56 -1.46 -0.10; Mo(s) -1.37 1.17 -0.09; Mo(s) 2.23 -1.48 0.02; Mo(s) 1.35 1.14 -0.04; Mo(s) 4.12 1.13 -0.03; Mo(s) -3.21 -1.46 -0.01; Mo(s) -4.03 1.12 -0.10; O(l) -5.35 2.02 1.15; O(l) -4.70 -2.35 1.16; O(l) 1.83 -3.12 1.17"}, "doubts": ["Some of these results are doubtful; see the notes after them."], "notes_on_the_results": {"doubts": ["In rev-vdW-DF2 1 of 5 starts of MoI2* on the clean face didn't stay as they were. The lowest of those became MoI* + I*, 0.02 eV above the given state, which may be short-lived."]}, "run_times": ["a search for a fragment's layers with the learned potential PET-MAD (89 atoms): 1,288 s on 16 vCPUs (AMD EPYC).", "anneals by molecular dynamics, and relaxations with a learned potential, and not DFT (71 atoms): 128 s on one shared H100.", "relaxations with a learned potential, and not DFT, 2 runs (71 to 74 atoms): 1 to 2 s each on one shared H100.", "rev-vdW-DF2 relaxation of a slab in our DFT code, 11 runs (71 to 74 atoms): 40 to 376 s each on 16 vCPUs (AMD EPYC, Intel Xeon).", "rev-vdW-DF2 single point on a slab in our DFT code, with a search for lower electronic states, 3 runs (71 to 74 atoms): 17 to 302 s each on 16 vCPUs (AMD EPYC).", "a search for a fragment's poses with the learned potential PET-MAD (67 atoms): 333 s on 16 vCPUs (AMD EPYC).", "a search for a fragment's poses among spectators with the learned potential PET-MAD (74 atoms): 195 s on 16 vCPUs (Intel Xeon).", "a search for spectators' places around a held fragment with the learned potential PET-MAD (74 atoms): 105 s on 16 vCPUs (AMD EPYC).", "r²SCAN+rVV10 single point on a slab in our DFT code, with a search for lower electronic states, 2 runs (71 to 74 atoms): 104 to 315 s each on 16 vCPUs (AMD EPYC, Intel Xeon).", "optB88-vdW single point on a slab in our DFT code, with a search for lower electronic states, 2 runs (71 to 74 atoms): 49 to 65 s each on 16 vCPUs (AMD EPYC).", "RPBE single point on a slab in our DFT code, with a search for lower electronic states, 2 runs (71 to 74 atoms): 34 to 43 s each on 16 vCPUs (AMD EPYC).", "rev-vdW-DF2 force constants of an adsorbate by finite differences in our DFT code (74 atoms): 252 s on 16 vCPUs (AMD EPYC)."]}